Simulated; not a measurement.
{"formula": "K3Cu2Br2Cl5", "space_group": "I4/mmm", "property": "magnetic ground state among collinear orders", "method": {"name": "r²SCAN+U+rVV10 (U = 3 eV on Cu)", "program": "dft", "known_error": "It can choose the wrong order, or give one to a crystal that really has none, and on three antiferromagnets of divalent Cu in our tests, r²SCAN with a U made the strongest coupling 1.3 to 1.9 times the measured one. Its competing phases and elements may have used any of our builds. Put on one zero, their energies agreed within 0.13 meV per atom in nine of ten, but about one magnetic run in fifty ended in another state."}, "notes": ["The moments are spins alone, and a site's is that within a sphere whose radius is about 0.4 of its atom's shortest bond.", "A label such as Cl2 counts that element's sites, in the structure's order."], "caution": "Some of these results are doubtful; see the notes after them.", "values": {"magnetic_order": "antiferromagnetic", "kind_of_order_is_decided_in_this_method": true, "net_moment_μB_per_formula_unit": 0.0, "site_moments_μB": {"Cu": [0.42, -0.42], "Br": [0.08, -0.08], "Cl2": [0.08, -0.08]}, "list_of_orders": [{"order": "the ground state's order (spins opposed in 1/5 of the Cu–Cu pairs at 4.80 Å and all at 8.59 Å)", "energy_meV_per_magnetic_atom": -9.0}, {"order": "spins opposed in 1/5 of the Cu–Cu pairs at 4.80 Å and none at 8.59 Å", "energy_meV_per_magnetic_atom": -8.3}, {"order": "no moments", "energy_meV_per_magnetic_atom": 0}]}, "structure": {"cell": {"a": 4.86, "c": 25.029}, "sites": [["K", "2a", 0, 0, 0], ["K", "4e", 0, 0, 0.1744], ["Cu", "4e", 0, 0, 0.4053], ["Br", "4e", 0, 0, 0.3058], ["Cl", "2b", 0, 0, 0.5], ["Cl", "8g", 0, 0.5, 0.0915]], "relaxed_in": "r²SCAN+U+rVV10 (U = 3 eV on Cu)", "starting_structure": "a calculated one from the Alexandria database"}, "ground_state": {"method": "r²SCAN+U+rVV10", "program": "dft", "energy_above_hull_meV_per_atom": 30}, "notes_on_the_results": {"notes": ["By their coarse meshes of k-points, the list's energies can be several meV off.", "Spins are opposed in all of the Cu–Cu pairs at 4.74 Å and in none at 4.86 Å. The spins form alternating (001) layers, 4.7 to 7.8 Å apart. The pairs that Cl bridges at over 140° are Cu–Cl–Cu at 4.74 Å (180°), all opposed; and Cu–Cl–Cu at 4.86 Å (176°), all parallel.", "This is the lowest state found from ten collinear starts. The list's distances and energies, per Cu, are from rougher runs with fewer k-points, on the structure relaxed from parallel spins. With the two compared states relaxed and with the full k-points, this state lies 16.6 meV per Cu below the state without moments.", "The electrons with a U may settle in several states, and this is the lowest that a search found in this cell.", "The crystal comes out as a metal with its U, which suits insulators: a U favours moments, and an order of charges or orbitals that would open a gap can be missed."]}}